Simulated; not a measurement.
{"film": "amorphous MgAl₂O₄", "guest": "Pd", "method": "Plane-wave PAW DFT in our DFT code, at Γ, in fixed periodic cells with one added atom of the guest. Many starts were proposed by a learned potential, and r²SCAN found every structure here, with a cutoff of 330 eV, coarse grids and a held total spin. Energies are single points at those structures, with a free spin and the program's search for lower electronic states, in r²SCAN, r²SCAN+rVV10 and PBEsol at 570 eV, and in HSE06 and DD-PBE0 at 510 eV. (The cutoffs are smooth, and the program's warnings quote their upper ends, 10% higher.) Another method may prefer another site, spin or path than r²SCAN's. DD-PBE0 is PBE0 with 1/ε∞ of exact exchange, here 0.36. A full shell with a wide gap was tested for a magnetic state only in r²SCAN. There is no spin–orbit coupling, and no thermal or zero-point term. A cell's highest filled and lowest empty Kohn–Sham levels are given where they lie at the guest, shifted for its images, which can put them outside the gap.", "cells": "The film is modelled by 6 periodic cells, with no surface, which were chosen from 8 for a low energy and a wide gap. First the learned potential PET-MAD-S 1.6 quenched them from the melt at a median rate of about 60 K/ps, with springs to keep hot anions from pairing. r²SCAN, in an earlier build of our DFT code, then aged each by keeping whichever of over 100 local disturbances lowered it, and r²SCAN+rVV10 relaxed it to zero stress. This record uses 2 of them.", "check_against_measurements": "We found no measured energy of solution or charge level to check these against. Ten ions' bonds in silica, two silicate glasses and As₂Se₃ were a mean of 3.7% from those in X-ray absorption, and mostly too long, which missed our mark of 3%. The measured ions have compensating charges nearby, which these lack, and six are in a glass of another composition.", "known_errors": "Cells scatter by a median 0.14 eV, and in 10 trials another seed's first search moved the stablest energy by a mean of 0.15 eV (each about 6% of a typical one), and at worst by 0.65 eV. In cells four times as large, 9 energies at charge +1 moved by a mean of 0.02 eV (about 1%), 16 at +2 by 0.10 eV (2%), and 10 at higher charges by 0.25 eV (5%), and at worst by 0.53 eV. About a tenth of charged sites have a potential that is centred away from the guest, and can be further off. VASP's r²SCAN, at the same structures, differed from 21 energies of solution by a mean of 0.04 eV (1.5%). A search twice as hard found a site over 0.1 eV lower for 16 of 81 charges, and ended that much higher for 3. Real films have rarer and deeper sites, and other defects, than a few small cells do, and their density may differ.", "film_alone": {"atoms_in_a_cell": {"Al": 30, "Mg": 15, "O": 60}, "density_g_per_cm3": 3.11, "r²SCAN_permittivity_at_Γ_as_a_median_of_three_cells": {"static": 8.49, "optical": 2.79}, "gap_at_Γ_eV": {"r²SCAN": 4.29, "r²SCAN+rVV10": 4.22, "PBEsol": 3.54, "HSE06": 5.33, "DD-PBE0": 7.17}}, "definitions": "An energy of solution is that of moving one atom from its own crystal (fcc Pd, relaxed in each semilocal method on a dense mesh), or from the vacuum, to the lowest site found in a cell. Any electrons go to or from the middle of that method's gap. A real contact sets another Fermi level, and each eV higher adds the charge × 1 eV, so a negative energy needn't mean that the metal dissolves. A charge is the whole cell's, and needn't be the guest's oxidation state. Its images are corrected by Kumagai and Oba's scheme. Charges from −1 to +2 were tried. A learned potential relaxed over 100 starts in a cell, in its voids and its bonds, and at each charge r²SCAN relaxed the lowest few and some others. In cell 1 r²SCAN also started from low sites found there for Co and Fe. In cell 2 r²SCAN also started from low sites found there for Pt, Na and W. The guest replaces no atom, so a slow reaction with the film could end lower. A charge has values only if r²SCAN leaves no loose electron, hole or spin in the film in at least half of the cells, though the film's own bonds may take up or give a pair of electrons. A level under 0 or over the gap lies in a band. Two of the film's atoms count as bonded up to 0.33 Å over their covalent radii's sum, unless both are Si, Ge, B or P and they share two or more N, O or C neighbours. A bond is listed as broken or made only if their distance also changes by over 0.5 Å, and a metal's contacts with metals, Si or Ge aren't listed.", "stablest_charge_at_mid-gap": {"r²SCAN": "+1", "r²SCAN+rVV10": "+1", "PBEsol": "0", "HSE06": "+1", "DD-PBE0": "+1"}, "its_mean_energy_of_solution_eV": {"from_its_crystal": {"r²SCAN": 2.3, "r²SCAN+rVV10": 2.19, "PBEsol": 2.35}, "from_the_free_atom": {"r²SCAN": -1.79, "r²SCAN+rVV10": -2.26, "PBEsol": -2.09, "HSE06": -1.28, "DD-PBE0": -1.49}}, "references'_moments_μB": {"an_atom_of_its_crystal": {"r²SCAN": 0.4, "r²SCAN+rVV10": 0.4, "PBEsol": 0.2}}, "mean_charge_levels_over_the_valence_edge_eV": {"r²SCAN": {"+2/+1": 1.02, "+1/0": 2.22, "0/−1": 3.85}, "r²SCAN+rVV10": {"+2/+1": 1.01, "+1/0": 2.22, "0/−1": 3.83}, "PBEsol": {"+2/+1": 1.05, "+1/0": 1.73, "0/−1": 3.29}, "HSE06": {"+2/+1": 1.79, "+1/0": 3.12, "0/−1": 4.75}, "DD-PBE0": {"+2/+1": 2.81, "+1/0": 4.34, "0/−1": 5.99}}, "methods_agree_on": {"the_stablest_charge": false, "the_sign_from_its_crystal": true, "the_sign_from_the_free_atom": true}, "by_charge": {"−1": {"mean_from_its_crystal_eV": {"r²SCAN": 4.09, "r²SCAN+rVV10": 4.02, "PBEsol": 3.87}, "mean_from_the_free_atom_eV": {"r²SCAN": -0.01, "r²SCAN+rVV10": -0.42, "PBEsol": -0.57, "HSE06": 1.26, "DD-PBE0": 1.67}, "r²SCAN_lowest_sites": {"cell 1": {"from_its_crystal_eV": 4.27, "charge_correction_in_that_eV": 0.21, "film's_bonds_changed": "none", "neighbours_Å": "Al 2.53, Al 2.54, O 2.60, O 2.62, Al 2.64, Al 2.74, Mg 2.80, Mg 3.18", "guest's_Bader_charge_e": -0.76, "cell's_moment_μB": 1.0, "guest's_Hirshfeld_moment_μB": 0.27, "highest_filled_level": {"over_the_film's_valence_edge_eV": 3.29, "share_on_the_guest": 0.31}, "atoms_within_3.6_Å_of_the_guest_xyz": "Al -2.41 0.71 0.28; Al 2.25 -0.93 0.74; O -1.81 0.62 -1.75; O 1.64 -1.93 -0.69; Al -1.00 -0.90 -2.28; Al 1.67 2.08 0.64; Mg -0.37 1.99 -1.94; O -1.21 -2.29 -1.19; O 1.40 -1.13 2.26; Al 0.14 -2.93 -0.29; O 2.82 0.75 0.47; O 1.18 2.55 -0.94; O -1.82 0.71 2.23; O 0.76 1.84 2.21; O -2.74 -1.09 0.74; O 0.65 -0.71 -2.97; Mg 0.02 0.09 3.18; O -1.99 2.48 0.50; Al -1.07 2.49 2.10; O -0.55 -3.17 1.32; Al 2.37 -1.19 -2.43"}, "cell 2": {"from_its_crystal_eV": 3.91, "charge_correction_in_that_eV": 0.21, "film's_bonds_changed": {"made": {"Mg–O": 1}}, "neighbours_Å": "Al 2.32, O 2.33, O 2.38, O 2.47, Al 2.54, O 2.56, Al 2.64, Al 3.13", "guest's_Bader_charge_e": -0.82, "cell's_moment_μB": 1.0, "guest's_Hirshfeld_moment_μB": 0.31, "highest_filled_level": {"over_the_film's_valence_edge_eV": 3.27, "share_on_the_guest": 0.34}, "lowest_empty_level": {"over_the_film's_valence_edge_eV": 4.01, "share_on_the_guest": 0.29}, "atoms_within_3.6_Å_of_the_guest_xyz": "Al 0.72 -2.13 -0.57; O 0.99 -0.83 -1.94; O -1.99 1.00 0.83; O 0.81 1.44 1.84; Al 0.57 -0.25 2.46; O -1.14 0.74 -2.17; Al -0.73 2.15 1.35; Mg 2.09 0.84 -1.75; Al -0.83 -1.03 -2.55; O -1.15 -1.03 2.59; Mg -2.73 0.89 -1.06; Al -1.50 -2.35 1.42; O -0.60 -2.70 -1.69; O 0.05 -3.12 0.94; O -2.71 -1.84 0.27; Mg 2.76 1.50 1.38; O 3.40 0.51 -0.20; Al -2.40 0.42 2.53"}}}, "0": {"mean_from_its_crystal_eV": {"r²SCAN": 2.38, "r²SCAN+rVV10": 2.3, "PBEsol": 2.35}, "mean_from_the_free_atom_eV": {"r²SCAN": -1.72, "r²SCAN+rVV10": -2.14, "PBEsol": -2.09, "HSE06": -0.83, "DD-PBE0": -0.73}, "r²SCAN_lowest_sites": {"cell 1": {"from_its_crystal_eV": 2.43, "film's_bonds_changed": "none", "neighbours_Å": "O 2.07, O 2.11, Al 2.65", "guest's_Bader_charge_e": -0.18, "cell's_moment_μB": 0, "highest_filled_level": {"over_the_film's_valence_edge_eV": 1.86, "share_on_the_guest": 0.68}, "atoms_within_3.6_Å_of_the_guest_xyz": "O 0.45 1.97 -0.44; O -0.95 -1.48 1.16; Al 2.23 -1.14 -0.87; Al -0.96 1.94 -1.55; O 2.31 -1.21 1.00; Al -1.24 -0.30 2.50; O -2.07 -1.34 -1.55; Mg -0.23 2.64 1.28; O -2.48 1.60 -0.48; Mg 0.83 -2.21 1.86; Al 2.20 2.05 -0.62; O -1.27 1.43 2.44; O 2.75 0.58 -1.30; Al -2.18 -2.33 0.19; Al -3.06 0.00 -0.97; O -1.56 0.87 -2.82; O 1.47 -2.93 -0.84; O 1.71 -1.32 -2.66"}, "cell 2": {"from_its_crystal_eV": 2.32, "film's_bonds_changed": {"broken": {"Mg–O": 2}, "made": {"Mg–O": 1}}, "neighbours_Å": "O 2.22, O 2.25, Mg 2.94", "guest's_Bader_charge_e": -0.11, "cell's_moment_μB": 0, "highest_filled_level": {"over_the_film's_valence_edge_eV": 2.07, "share_on_the_guest": 0.73}, "atoms_within_3.6_Å_of_the_guest_xyz": "O -0.47 -0.16 -2.16; O 0.37 0.39 2.19; Al -1.88 0.77 -1.63; O 2.19 1.50 0.07; Mg -2.64 -1.28 0.27; O -2.89 0.80 -0.14; Al -0.84 -0.68 2.98; Al -0.67 -1.91 -2.45; Mg 2.37 0.92 1.97; O 2.13 -0.02 -2.50; O -2.07 -2.26 -1.33; O -2.02 -1.72 2.09; Al -0.14 2.19 2.58; O 0.65 -2.84 -1.82; Al 1.47 3.11 0.07; O -1.86 1.65 2.41; O 0.07 3.29 1.17; Al 2.95 1.12 -1.50"}}}, "+1": {"mean_from_its_crystal_eV": {"r²SCAN": 2.3, "r²SCAN+rVV10": 2.19, "PBEsol": 2.39}, "mean_from_the_free_atom_eV": {"r²SCAN": -1.79, "r²SCAN+rVV10": -2.26, "PBEsol": -2.06, "HSE06": -1.28, "DD-PBE0": -1.49}, "r²SCAN_lowest_sites": {"cell 1": {"from_its_crystal_eV": 2.6, "charge_correction_in_that_eV": 0.2, "film's_bonds_changed": "none", "neighbours_Å": "O 2.17, O 2.26, O 2.28, O 2.40, Al 2.48", "guest's_Bader_charge_e": 0.41, "cell's_moment_μB": 1.0, "guest's_Hirshfeld_moment_μB": 0.73, "highest_filled_level": {"over_the_film's_valence_edge_eV": 0.52, "share_on_the_guest": 0.71}, "lowest_empty_level": {"over_the_film's_valence_edge_eV": 2.06, "share_on_the_guest": 0.7}, "atoms_within_3.6_Å_of_the_guest_xyz": "O -0.93 -0.71 1.82; O -1.99 -0.71 -0.83; O 1.39 -0.52 -1.73; O 0.47 2.33 0.38; Al 2.42 -0.55 -0.14; Al -0.90 2.53 -0.78; O 2.24 -0.45 1.67; O 1.68 -2.37 -0.16; Al -1.41 -0.25 -2.56; Al -2.15 -1.74 1.00; O -1.51 1.49 -2.08; Al -3.04 0.60 -0.24; Mg 0.86 -1.55 2.57; Al 0.89 -2.32 -1.95; O 2.89 1.18 -0.59; O -2.39 2.13 0.30; Al 2.21 2.59 0.14; Mg 2.04 1.32 -2.40; O -0.79 -1.96 -2.71; Al -1.21 0.32 3.25; O -1.65 -3.16 0.04"}, "cell 2": {"from_its_crystal_eV": 2.01, "charge_correction_in_that_eV": 0.19, "film's_bonds_changed": "none", "neighbours_Å": "O 2.24, O 2.30, O 2.31, O 2.38", "guest's_Bader_charge_e": 0.52, "cell's_moment_μB": 1.0, "guest's_Hirshfeld_moment_μB": 0.77, "highest_filled_level": {"over_the_film's_valence_edge_eV": 0.56, "share_on_the_guest": 0.82}, "lowest_empty_level": {"over_the_film's_valence_edge_eV": 2.47, "share_on_the_guest": 0.73}, "atoms_within_3.6_Å_of_the_guest_xyz": "O 0.34 0.18 2.20; O 1.98 1.17 0.03; O -0.59 -0.37 -2.20; O -2.35 0.37 -0.07; Al -2.04 0.54 -1.80; Mg 2.33 0.64 1.95; Mg -2.69 -1.59 0.21; Al 1.37 2.85 0.04; Al -0.83 -0.94 2.99; O 2.03 -0.24 -2.53; O 0.02 3.05 1.17; Al -0.19 1.97 2.61; Al 2.85 0.86 -1.53; O -1.90 -1.98 1.97; O -1.92 1.46 2.39; Al -2.73 1.81 0.91; Al -0.74 -2.14 -2.53; O -2.13 -2.52 -1.40; O 0.57 -3.04 -1.82"}}}, "+2": {"mean_from_its_crystal_eV": {"r²SCAN": 3.43, "r²SCAN+rVV10": 3.28, "PBEsol": 3.1}, "mean_from_the_free_atom_eV": {"r²SCAN": -0.67, "r²SCAN+rVV10": -1.16, "PBEsol": -1.34, "HSE06": -0.41, "DD-PBE0": -0.71}, "r²SCAN_lowest_sites": {"cell 1": {"from_its_crystal_eV": 3.65, "charge_correction_in_that_eV": 0.64, "film's_bonds_changed": {"broken": {"Al–O": 2, "Mg–O": 2}, "made": {"Al–O": 2, "Mg–O": 3}}, "neighbours_Å": "O 1.96, O 2.07, O 2.08, O 2.11", "guest's_Bader_charge_e": 0.73, "cell's_moment_μB": 0, "highest_filled_level": {"over_the_film's_valence_edge_eV": -0.58, "share_on_the_guest": 0.54}, "lowest_empty_level": {"over_the_film's_valence_edge_eV": 1.98, "share_on_the_guest": 0.52}, "atoms_within_3.6_Å_of_the_guest_xyz": "O 1.36 -1.27 -0.63; O 1.79 0.90 0.53; O -1.15 -1.30 -1.15; O -1.35 1.51 0.58; Al 1.45 2.02 -0.84; Al 0.13 -2.54 -0.87; Mg -0.95 0.13 -2.53; O 0.65 1.36 -2.29; O -0.12 -2.58 0.96; Mg -1.84 0.43 2.24; Al 2.86 -0.75 0.25; Al 0.68 -1.86 2.32; Mg 1.44 0.87 2.56; O -0.04 -0.41 3.06; O 2.30 -1.23 2.00; Al -0.52 2.97 1.37; O 0.46 3.28 -0.17; O -2.43 1.21 -2.00; Al -2.65 2.15 -0.55; Mg 1.91 -1.06 -2.77; O -3.17 -0.75 1.35"}, "cell 2": {"from_its_crystal_eV": 3.2, "charge_correction_in_that_eV": 0.72, "film's_bonds_changed": {"broken": {"Mg–O": 4}, "made": {"Mg–O": 5}}, "neighbours_Å": "O 1.99, O 2.01, O 2.06, O 2.18, Mg 2.92", "guest's_Bader_charge_e": 0.82, "cell's_moment_μB": 0, "highest_filled_level": {"over_the_film's_valence_edge_eV": -0.39, "share_on_the_guest": 0.57}, "lowest_empty_level": {"over_the_film's_valence_edge_eV": 1.95, "share_on_the_guest": 0.55}, "atoms_within_3.6_Å_of_the_guest_xyz": "O 1.65 0.96 0.56; O -0.85 1.56 0.92; O -2.00 -0.48 -0.20; O 1.31 -1.57 -0.78; Al -2.51 1.29 0.14; O -0.53 0.38 -2.78; Mg 1.31 0.39 2.51; Mg 0.75 2.78 0.39; Mg -0.50 -2.06 2.02; O -0.70 -0.21 2.88; Al 2.16 -2.09 0.71; O 1.44 -1.61 2.21; Al -0.93 2.06 -2.44; O 0.43 2.91 -1.61; Al 3.32 0.62 0.15; Al -1.53 1.43 2.75; Al 0.44 -3.30 -1.12; O -2.28 2.35 -1.30; O 0.57 -3.46 0.73; Al -3.19 -1.56 0.55"}}}}, "run_times": ["the guest's starting places, by geometry alone, 2 runs: 6 s each on 4 vCPUs (AMD EPYC 9755).", "relaxations with a learned potential, and not DFT, 16 runs (106 atoms): 4 to 17 s each on one shared H100.", "relaxations at each charge, in r²SCAN at the searches' cutoff, in our DFT code, 2 runs (106 atoms): 108 to 113 s each on one H100.", "relaxations at each charge, in r²SCAN at the searches' cutoff, in our DFT code, 8 runs (106 atoms): 249 to 673 s each on 4 vCPUs (AMD EPYC 9755).", "single points in r²SCAN, then r²SCAN+rVV10, then PBEsol, with the search for lower states, in our DFT code, 10 runs (105 to 106 atoms): 49 to 323 s each on 8 vCPUs (AMD EPYC, AMD EPYC 9755).", "single points in HSE06, then DD-PBE0, with the search for lower states, in our DFT code, 2 runs (105 atoms): 14 to 19 s each on one H200.", "relaxations of the film with the guest taken out, in r²SCAN at the searches' cutoff, in our DFT code, 3 runs (105 atoms): 84 to 188 s each on 4 vCPUs (AMD EPYC 9755).", "single points in r²SCAN, with the search for lower states, in our DFT code, 3 runs (105 atoms): 45 to 76 s each on 8 vCPUs (AMD EPYC 9755).", "single points in HSE06, then DD-PBE0, with the search for lower states, in our DFT code, 8 runs (106 atoms): 22 to 49 s each on one H100.", "the free atom in r²SCAN, in our DFT code (1 atoms): 465 s on 8 vCPUs (AMD EPYC).", "the free atom in r²SCAN+rVV10, in our DFT code (1 atoms): 400 s on 8 vCPUs (AMD EPYC).", "the free atom in PBEsol, in our DFT code (1 atoms): 123 s on 8 vCPUs (AMD EPYC).", "the free atom in HSE06, in our DFT code (1 atoms): 120 s on 8 vCPUs (AMD EPYC).", "the free atom in DD-PBE0, in our DFT code (1 atoms): 183 s on 8 vCPUs (AMD EPYC 9755).", "the guest's own crystal, relaxed in r²SCAN, in our DFT code (1 atoms): 10 s on 8 vCPUs (AMD EPYC).", "the guest's own crystal, relaxed in r²SCAN+rVV10, in our DFT code (1 atoms): 13 s on 8 vCPUs (AMD EPYC).", "the guest's own crystal, relaxed in PBEsol, in our DFT code (1 atoms): 11 s on 8 vCPUs (AMD EPYC)."]}